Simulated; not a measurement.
{"step": "SiClN(CH3)2* → SiN(CH3)2* + Cl*", "face": "Mo₃Si(110)", "about": "Part of a network of reactions for the thermal atomic layer deposition of Mo3Si on itself. The slab was cut from the crystal at rev-vdW-DF2's lattice (a = 4.891 Å), and is 6.7 Å thick, with its lowest 44% of atoms held and Si outermost. In rev-vdW-DF2 it had the lowest surface energy of 15 endings of 5 low-index faces that aren't polar, each in its smallest cell, at chemical potentials midway between those of the film's equilibria with its two neighbouring solids. In rev-vdW-DF2's tests of this slab with Cl, CO and an adatom, a finer k-mesh than the energies' moved an energy of adsorption by up to 0.008 eV (0.5%), a wider cell (where the site was the same) by 0.005 eV (0.3%), and more held layers by 0.05 eV (3.1%), where the percentages are of those energies' mean size.", "method": "Plane-wave PAW DFT in our DFT code. rev-vdW-DF2 made the structures and vibrations, from starts that learned potentials proposed, and r²SCAN+rVV10, optB88-vdW and RPBE are single points on those structures. optB88-vdW is close kin to rev-vdW-DF2, so their agreement shows little, and RPBE has no dispersion, so it binds large fragments too weakly. A star marks what is adsorbed. Each fragment is alone in its cell on a clean face, where a film that grows is crowded and rough. Energies are electronic, with no zero-point energy unless they say so. The slab is Mo48Si24, with its lowest 32 atoms held, in a cell of 1.35 nm² by 25 Å, with a dipole correction. Its k-mesh is 2×2 shifted for structures and 3×3 shifted for energies, which are extrapolated from a Gaussian smearing of 0.2 eV. Each energy had a search for lower electronic states. rev-vdW-DF2's also tested for a magnet, and the other methods have spin only where it found one. Wavenumbers are with the slab held still, so by the reduced mass the stretch of a bond to one of its atoms is too low, by up to about half where that atom is much the lighter. Reactants and products are each at their lowest found, and apart, from runs that aren't among those timed here. Atoms count as bonded within 1.22 times the sum of their covalent radii plus 0.1 Å, and hollows of different stacking aren't told apart.", "search": "The learned potential PET-MAD began 18 scans and 40 guesses with the bonds half made, and refined the lowest, which it also tried at 24 other places. Another learned potential climbed from 32 copies of the lowest tops. DFT tried 4 of the lowest paths, and a lower one may exist. Moves between sites and conformers are taken to be faster than the step. One calculator jumped between all these structures, which is the likely cause of any warning on its trajectory's energy.", "known_errors": ["Against 15 barriers of small molecules on Ru, Rh, Ir and NiAl, derived from measurements (three are those of functionals that match molecular beams, one of them RPBE), the mean absolute error was 0.41 eV (46% of the mean size) in rev-vdW-DF2, 0.50 (55%) in r²SCAN+rVV10, 0.35 (39%) in optB88-vdW and 0.16 (18%) in RPBE. On average rev-vdW-DF2 put the 7 from the gas 0.56 eV (77%) too low, the 5 splittings on the surface 0.29 eV (31%) too low and the 3 recombinations 0.28 eV (22%) too high. In rev-vdW-DF2, 29 differences between them of over 0.2 eV (0.87 on average) were 58% off, and 86% had the right sign. So rev-vdW-DF2 missed our pass mark (0.2 eV and 25%, with differences under 50% off and 85% right in sign). RPBE met it. Trends between faces are barely tested. No measured case had a halogen, a precursor or a large ligand, or was on Mo or a silicide.", "A random 162 steps were searched again on PET-MAD alone, about three times as hard and from another seed. In rev-vdW-DF2 its top was over 0.1 eV lower (about 14% of a typical barrier) in 24, and that much higher in 11. Only 10 of the lower ones were converged saddles that lead to the products, and those were at most 0.5 eV lower.", "As a test of the program alone, VASP made r²SCAN+rVV10 single points on the same structures for 1099 steps of smaller fragments without spin. Its barriers differed from our DFT code's by a mean 0.004 eV (0.6% of their mean size), and by at most 0.03."], "outcome": "The top is a saddle that was converged on DFT's forces, with a negative curvature along its mode. DFT relaxations from its two sides gave the structures before and after it. Those could stop at 0.05 eV/Å, so either may be a shelf and no true minimum.", "top_above_the_reactants_eV": {"rev-vdW-DF2": 0.6, "r²SCAN+rVV10": 0.7, "optB88-vdW": 0.57, "RPBE": 0.38, "range": "0.32 eV, 57% of their mean size (0.13 eV without RPBE)"}, "reaction_energy_eV": {"rev-vdW-DF2": 0.28, "r²SCAN+rVV10": 0.35, "optB88-vdW": 0.39, "RPBE": 0.38, "range": "0.11 eV, 31% of their mean size (0.11 eV without RPBE)", "signs": "agree"}, "rates": {"about": "By transition-state theory, at kT/h over the highest in free energy of the top and the two sides, with no tunnelling, diffusion or count of equivalent paths. Where two fragments meet, a constant is per site, and is to be multiplied by both coverages. The adsorbate's atoms vibrate harmonically on a rigid slab, with imaginary modes and those under 50 cm⁻¹ raised to that, which understates the entropy of what is loosely bound.", "°C": [200, 300, 400], "forward": {"rev-vdW-DF2_zero_point_change_to_the_top_eV": -0.04, "rev-vdW-DF2_prefactor_over_the_top_at_300_°C_per_s": "9.7e+13", "log10_rate_constant_per_s": {"rev-vdW-DF2": [8.0, 9.1, 9.9], "r²SCAN+rVV10": [6.8, 8.1, 9.1], "optB88-vdW": [8.2, 9.3, 10.0], "RPBE": [9.5, 10.2, 10.8], "range": [2.7, 2.1, 1.7], "range_without_RPBE": [1.4, 1.2, 0.9]}}, "backward": {"rev-vdW-DF2_zero_point_change_to_the_top_eV": -0.01, "rev-vdW-DF2_prefactor_over_the_top_at_300_°C_per_s": "5.5e+13", "log10_rate_constant_per_s": {"rev-vdW-DF2": [10.4, 11.0, 11.4], "r²SCAN+rVV10": [10.0, 10.7, 11.2], "optB88-vdW": [11.8, 12.1, 12.4], "RPBE": [13.0, 13.1, 13.1], "range": [3.0, 2.4, 1.9], "range_without_RPBE": [1.8, 1.4, 1.2]}}}, "in_rev-vdW-DF2": {"apart": {"SiClN(CH3)2*": "N to 1 Mo; Si to 2 Mo and 1 Si", "SiN(CH3)2*": "N to 1 Si; Si to 3 Mo and 2 Si", "Cl*": "Cl to 1 Mo and 1 Si"}, "along_the_path": {"before": {"eV_against_the_top_on_the_structures_mesh": -0.21, "parting_Si10–Cl11_Å": 2.24, "bonded": "Si to 1 Mo and 1 Si; Cl to 1 Mo"}, "top": {"eV_against_the_top_on_the_structures_mesh": 0.0, "parting_Si10–Cl11_Å": 2.98, "bonded": "Si to 2 Mo and 1 Si; Cl to 1 Mo"}, "after": {"eV_against_the_top_on_the_structures_mesh": -0.29, "parting_Si10–Cl11_Å": 3.94, "bonded": "Si to 2 Mo and 2 Si; Cl to 1 Mo"}}, "at_the_top": {"bonds_to_the_slab_Å": {"Si10–Si(s)": [2.34], "Si10–Mo(s)": [2.4, 3.07], "Cl11–Mo(s)": [2.49]}, "own_bonds_Å": {"C1–N5": 1.46, "N5–C6": 1.46, "N5–Si10": 1.7}, "bader_charge_e": -0.4, "bader_charges_e": {"C1": 0.35, "N5": -1.47, "C6": 0.34, "Si10": 0.89, "Cl11": -0.61}, "work_function_eV": {"clean": 4.7, "with_it": 4.31}, "d_band_centre_of_the_bonded_atoms_when_clean_eV": -0.28, "largest_move_of_a_slab_atom_Å": 0.18, "wavenumbers_cm-1": "104i 42 60 64 86 90 159 189 193 198 228 280 338 390 702 988 1047 1074 1122 1156 1278 1396 1421 1422 1433 1443 1466 2904 2908 2950 2957 3011 3024", "structure_Å": "C1 0.00 0.00 3.74; H2 -0.61 -0.58 3.04; H3 -0.62 0.28 4.60; H4 0.83 -0.64 4.09; N5 0.53 1.19 3.07; C6 1.37 2.03 3.92; H7 0.81 2.38 4.80; H8 2.25 1.46 4.26; H9 1.72 2.91 3.36; Si10 0.09 1.67 1.51; Cl11 -2.76 2.37 2.04; Mo(s) 1.22 -0.23 -0.62; Mo(s) 0.40 2.89 -0.54; Si(s) -1.23 0.47 -0.01; Mo(s) -2.82 2.53 -0.44"}}, "run_times": ["a search for a fragment's poses with the learned potential PET-MAD (83 atoms): 616 s on 16 vCPUs (AMD EPYC).", "a search for a step's saddles with the learned potential PET-MAD (83 atoms): 719 s on 16 vCPUs (AMD EPYC).", "rev-vdW-DF2 search for a saddle and its ends in our DFT code, with the learned potential PET-MAD choosing the steps, 2 runs (83 atoms): 496 to 1,057 s each on 16 vCPUs (AMD EPYC, Intel Xeon).", "rev-vdW-DF2 relaxation of a slab in our DFT code (72 atoms): 31 s on 16 vCPUs (AMD EPYC).", "rev-vdW-DF2 single point on a slab in our DFT code, with a search for lower electronic states, 3 runs (72 to 83 atoms): 15 to 256 s each on 16 vCPUs (AMD EPYC).", "r²SCAN+rVV10 single point on a slab in our DFT code, with a search for lower electronic states, 2 runs (72 to 83 atoms): 108 to 156 s each on 16 vCPUs (AMD EPYC).", "optB88-vdW single point on a slab in our DFT code, with a search for lower electronic states, 2 runs (72 to 83 atoms): 43 to 125 s each on 16 vCPUs (AMD EPYC, Intel Xeon).", "RPBE single point on a slab in our DFT code, with a search for lower electronic states, 2 runs (72 to 83 atoms): 35 to 59 s each on 16 vCPUs (AMD EPYC).", "searches for saddles and their ends with a learned potential, and not DFT (83 atoms): 25 s on one shared H100.", "rev-vdW-DF2 force constants of an adsorbate by finite differences in our DFT code, 2 runs (83 atoms): 673 to 1,144 s each on 16 vCPUs (AMD EPYC, Intel Xeon)."]}